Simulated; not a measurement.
{"formula": "La3BiNTe", "space_group": "P2_1/m", "property": "Bader charges", "method": {"name": "r²SCAN+rVV10, with Bader's analysis of the density", "program": "our DFT code", "known_error": "In our tests on over 100 crystals, our DFT code's and VASP's mean charges of an element differed by 0.01 e in the median, and by about 0.3 e at most, in perchlorates, where our DFT code's match a calculation with all the electrons."}, "notes": ["Sites are numbered by element in the order of the structure's list, and are given only where an element's atoms differ by 0.05 e or more.", "A Bader charge is not an oxidation state: in a salt it's usually smaller, and in an alloy it also counts how the atoms share the space.", "Our own script averages the atoms' charges, and gives any maximum of the density on a bond between two like atoms of a non-metal or metalloid to those atoms.", "Electrons between the atoms, as in an electride, count as an atom's unless the density has a maximum there.", "The values leave out spin–orbit coupling."], "structure": {"cell": {"a": 9.615, "b": 4.395, "c": 9.646, "beta": 99.22}, "sites": [["La", "2e", 0.0984, 0.25, 0.3342], ["La", "2e", 0.5994, 0.25, 0.3296], ["La", "2e", 0.8489, 0.25, 0.9892], ["Bi", "2e", 0.1673, 0.25, 0.7117], ["N", "2e", 0.0819, 0.25, 0.0997], ["Te", "2e", 0.6467, 0.25, 0.6644]], "relaxed_in": "r²SCAN+rVV10", "starting_structure": "a calculated one from the Alexandria database"}, "values": {"mean_charges_e": {"La": 1.59, "Bi": -1.69, "N": -1.68, "Te": -1.41}, "charges_of_unlike_sites_e": {"La1": 1.59, "La2": 1.45, "La3": 1.74}, "mean_basin_volumes_Å3": {"La": 27.6, "Bi": 53.5, "N": 17.4, "Te": 47.6}}, "ground_state": {"method": "r²SCAN+rVV10", "program": "our DFT code", "energy_above_hull_meV_per_atom": 111, "magnetic_order": "none"}, "run_times": {"this_property": ["Our DFT code, r²SCAN+rVV10 single point with Bader charges (12 atoms, 210 k-points): 25 s on 16 vCPUs (AMD EPYC)."]}}